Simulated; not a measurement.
{"formula": "KTbS2", "space_group": "R-3m", "property": "point defect", "of": {"defect": "Tb vacancy"}, "method": {"name": "r²SCAN+rVV10 supercell at one k-point, searched from several starting structures in PBEsol, corrected for its size, and set against HSE06's band edges", "program": "VASP 6.6.1, with our DFT code for the band edges and the permittivity, and pydefect 0.10.1 for the correction", "known_error": "This sort of defect wasn't checked systematically, but donors' levels deeper than 0.1 eV were 0.4 eV from measured ones on average, and anion vacancies' 0.6 eV, and localised holes were up to 0.8 eV too deep; formation energies were 0.5 eV off for Schottky and Frenkel pairs, nearly all in halides, and a like calculation of neutral oxygen vacancies was 0.8 eV off."}, "notes": ["Charges from +3 to −3 were calculated, in a supercell of 48 atoms whose images lie 11.1 Å apart. There, at one mean-value k-point, away from Γ, VASP relaxed 44 defect structures with PBEsol, and then, with r²SCAN+rVV10, the best at each charge that the defect held. A relaxation stops, often at its first step in the second functional, once it is predicted to gain under 4 meV more in the first or 8 meV in the second, and that gain is counted. One that runs out of steps may have up to 50 meV left. The size correction (after Kumagai and Oba) uses a static permittivity of 7.0 to 13.4 by axis.", "At a charge of −1 or above, the vacancy's holes can bond the anions around it in many ways. So further starting structures brought those anions together, or moved one towards the empty site. The most promising new structures, if any, were also relaxed in r²SCAN+rVV10, and count where it finds them clearly lower. A still lower one isn't ruled out.", "The remaining notes are on the crystal's structure and ground state.", "Tb is calculated as trivalent, with its 4f electrons held in the core, so their moment and levels are left out. Its PAW file is pslibrary's, regenerated with an added f projector that was set by agreement with VASP.", "The gap in r²SCAN+rVV10 is usually too narrow, but the 4f levels that are left out, above all Pr's and Tb's, can really lie inside a wide gap, and make the real one narrower still."], "caution": "Some of these results are doubtful; see the notes after them.", "values": {"host_band_gap_eV": 3.2, "stable_charges": [3, 1, -2, -3], "further_charges_may_be_stable": true, "transition_levels": [{"charges": "+3/+1", "above_valence_band_eV": 0.41, "below_conduction_band_eV": 2.79}, {"charges": "+1/-2", "above_valence_band_eV": 1.15, "below_conduction_band_eV": 2.04}, {"charges": "-2/-3", "above_valence_band_eV": 1.62, "below_conduction_band_eV": 1.58, "kind": "hole localised at the defect"}], "formation_energy_with_fermi_level_at_valence_band_top_eV": {"+3": 1.52, "+2": 1.99, "+1": 2.34, "-1": 4.75, "-2": 5.8, "-3": 7.42}, "formation_energy_with_fermi_level_in_mid_gap_eV": 2.61, "growth_for_these_energies": {"favours_the_defect": "most", "chemical_potentials_from_elements_at_0_K_eV": {"Tb": -6.33}, "in_equilibrium_with": ["solid K₂S₅ from the Materials Project", "solid K₂S₃ from the Materials Project"]}, "opposite_growth": {"chemical_potentials_from_elements_at_0_K_eV": {"Tb": -0.58}, "in_equilibrium_with": ["elemental K", "solid TbS from the Materials Project"], "adds_to_formation_energy_eV": 5.75}, "unpaired_electrons_outside_4f_shells": {"+3": 0, "+1": 0, "-2": 1, "-3": 0}, "capture_of_a_carrier": {"charge_before": -2, "captures": "electron", "zero_phonon_line_eV": 1.58, "relaxation_energy_eV": 0.59, "mean_phonon_energy_meV": 23, "huang_rhys_factor": 25.5, "classical_barrier_to_nonradiative_capture_eV": 0.42, "emission_peak_if_radiative_eV": 0.99, "emission_width_at_300_K_eV": 0.42}}, "structure": {"cell": {"a": 4.037, "c": 21.801}, "sites": [["K", "3a", 0, 0, 0], ["Tb", "3b", 0, 0, 0.5], ["S", "6c", 0, 0, 0.2351]], "relaxed_in": "r²SCAN+rVV10", "starting_structure": "a measured one from the Crystallography Open Database"}, "ground_state": {"method": "r²SCAN+rVV10", "program": "our DFT code", "energy_above_hull_meV_per_atom": 0, "magnetic_order_without_4f_moments": "none"}, "notes_on_the_results": {"notes": ["Aligned by the mean electrostatic potential, HSE06's valence-band top lies 0.36 eV below r²SCAN+rVV10's, and its conduction-band bottom 0.22 eV above r²SCAN+rVV10's, whose gap is 2.62 eV with the supercell's settings. The 4f electrons of Tb are held in the core, so any band edge, level or trapping that they would bring is left out. Unless it is said below, a deep level stays put while those edges move, so its depth changes by that edge's shift.", "The level (+3/+1) takes more than one electron at once, but there the charge +2 lies 0.06 eV higher, so near that a negative U isn't shown. The level (+1/−2) is where those two charges cross, but the charge 0 may be stable between them, since its hole might trap itself in so polar a crystal, and no distortion that would trap it was calculated. The charge of +1 may not be stable at all, since the state at a charge of 0 may lie lower. At the level (−2/−3) the hole is localised on a single S (one with 3 K and 2 Tb neighbours). Its energy is taken from the orbital that it empties, in the distorted cell with that orbital filled, since r²SCAN would spread it out, and moves with the valence-band top from r²SCAN to HSE06.", "At a charge of −3, its 6 nearest S (at first 2.77 Å away) move about 0.2 Å outwards. At a charge of +1, one S atom nearby moves 2.2 Å, into the empty site, and then has 2 S at 2.12 Å. At a charge of +3, one S atom nearby moves 3.0 Å, into the empty site, and then has 3 S at 2.10 to 2.18 Å. At a charge of −2 the defect has the localised hole. 67% of its orbital is on one S. The S's 2 bonds to Tb, of 2.67 Å, lengthen by 0.15 Å, and its 3 bonds to K, of 3.04 to 3.13 Å, lengthen by 0.08 Å.", "At a charge of −1 it or the atoms near it can rearrange, but the best such structure that was found misses being stable by 0.10 eV where it comes nearest: its 6 nearest S (at first 2.77 Å away) move by up to 0.3 Å outwards and 0.7 Å inwards, and two S have formed a bond of 2.12 Å.", "At a charge of −2 the defect can capture an electron from the conduction-band bottom, which frees 1.58 eV. The atoms then move, by 3.2 amu^½ Å in mass-weighted distance, and give 0.59 eV to phonons, so the emission peaks at 0.99 eV. Of that relaxation, 0.24 eV is the correction for the cell's size, mostly for the ions' polarisation beyond it. The motion and its forces are only those within the cell. By the forces that set off that motion, the phonons' mean energy is 23 meV, and so the Huang–Rhys factor is 26. That makes the band 0.27 eV wide at half its height in the cold, and 0.42 eV at 300 K. The two states' parabolas cross 0.42 eV up, which is the classical barrier to capture without light. Any error in HSE06's gap passes into these energies. Stiff modes rule the phonons' mean energy, so the Huang–Rhys factor is a lower bound. In our tests in GaN, this method's emission peaks were 0.15 to 0.9 eV too low.", "These further numbers aren't settled. A state at a charge of 0 isn't counted, since this method can't put a further, loosely held hole on the same footing as the trapped first one. If it is counted, then by r²SCAN+rVV10's own states, at +3, +2, +1, 0, −1, −2 and −3, without the trapped one, the metastable (0/−1) lies 0.77 eV above the valence-band top, and (+1/−1) lies 1.21 eV above the valence-band top.", "With the Fermi level at the conduction-band bottom, K on Tb's site and a distant vacancy of K together cost 1.0 eV less, so there this vacancy may turn into such a pair.", "With the Fermi level less than 0.72 eV below the conduction-band bottom its energy is below zero, so it would form until it had pushed the Fermi level back.", "The size correction reaches 2.0 eV, so the energy at a charge of −3 is less sure. At a charge of +3 it has in effect become S on Tb's site beside a vacancy of S. No barrier to that change was calculated, so a plain vacancy may persist, with other levels. Only the nearest neighbours are listed, so longer bonds may be left out. HSE06 often makes so wide a gap too narrow, by a few tenths of an eV or, in the widest, by over 2 eV, so levels may lie further from one edge or both than is given, and one just inside the true gap may be missed. The edges' error also passes into the formation energies of charged states, and of those with a shallow or localised carrier."]}, "run_times": {"this_property": ["Our DFT code, r²SCAN single point, 2 runs (4 atoms): 6 s (108 k-points) and 8 s (400 k-points) on 4 vCPUs (AMD EPYC).", "Our DFT code, r²SCAN single point with band energies, 3 runs (4 atoms): from 5 s (108 k-points, bands at 8 k-points) to 7 s (196 k-points, bands at 4 k-points) on 4 vCPUs (AMD EPYC), summing to 19 s.", "Our DFT code, HSE06 single point (4 atoms, 108 k-points): 12 s on 16 vCPUs (AMD EPYC).", "Our DFT code, r²SCAN DFPT Γ-point phonons, permittivity and Born charges with their ground state (4 atoms, 108 k-points, 256-point k-mesh for the field's response in a reduced basis, 400-point k-mesh for the sum of the electric susceptibility): 2.7 min on 4 vCPUs (AMD EPYC).", "pydefect, finite-size charge corrections, 55 runs: 2 to 5 s each on 4 vCPUs, summing to 2.4 min.", "Its runs, timed or not, include those on the perfect crystal, and any on an element, but not those behind its hull of competing phases."]}}